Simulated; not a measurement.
{"formula": "KF", "space_group": "Fm-3m", "property": "the electronic and static permittivities, Born charges and optical vibrations at Γ", "method": {"name": "the dielectric response, starting from the crystal as relaxed in r²SCAN", "program": "our DFT code", "run_in": "r²SCAN", "as_run": ["Our DFT code calculated the response to a field and the vibrations at Γ by perturbation theory in r²SCAN, for the relaxed crystal."], "by_quantity": ["birefringence: r²SCAN, of the electrons alone, at long wavelengths; in size", "refractive index: r²SCAN, of the electrons alone, at long wavelengths"], "in_general": "Perturbation theory gives the electronic permittivity and, except in most magnets, the Born charges. Where it can't take the ground state's functional, another stands in. Harmonic vibrations give the ions' part. Against measurements, r²SCAN's electronic permittivity was typically 5% off (HSE06's 2%), at worst 31% high or 66% low, and the top frequency 3%. Across 120 crystals, r²SCAN's static permittivity was typically 4% off below 20, and 21% above. Our DFT code gives the electrons' response and force constants. A repeat uses VASP. Our own scripts take slopes where runs give only forces or Berry phases, impose symmetry and sum rules, find the modes, and apply Gonze and Lee's formulas."}, "notes": ["Our DFT code calculated the response to a field and the vibrations at Γ by perturbation theory in r²SCAN, for the relaxed crystal."], "structure": {"cell": {"a": 5.318}, "sites": [["K", "4a", 0, 0, 0], ["F", "4b", 0.5, 0.5, 0.5]], "relaxed_in": "r²SCAN", "starting_structure": "a measured one from the Crystallography Open Database"}, "values": {"electronic_permittivity": 1.94, "static_permittivity": 5.4, "refractive_index": 1.391, "birefringence": 0, "lowest_optical_vibration_at_Γ_in_cm⁻¹": 193, "highest_vibration_at_Γ_without_the_longitudinal_shift_in_cm⁻¹": 193, "highest_vibration_at_Γ_with_the_longitudinal_shift_in_cm⁻¹": 324}, "notes_on_the_results": {"notes": ["Electronic permittivity ε∞, with the ions held: 1.94. Well below the gap and above the vibrations, the mean gives a refractive index of 1.391.", "Born charges in e, as means over directions: K +1.13, F −1.13.", "Static permittivity, with the ions free and the cell held: 5.44. The ions' part comes from the vibration at 193 cm⁻¹, whose kinetic energy is 67% F and 33% K.", "Optical vibrations at Γ, without the longitudinal shift, in cm⁻¹: 193* (×3). Those marked * are infrared-active. With the field that a long polar wave brings, the highest frequency in any direction is 324 cm⁻¹."]}, "run_times": {"this_calculation": ["Our DFT code, r²SCAN DFPT Γ-point phonons, permittivity and Born charges with their ground state (2 atoms, 6×6×6 k-mesh): 4 s on 4 vCPUs (Intel Xeon)."]}}